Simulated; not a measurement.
{"formula": "GaAl4Sb5", "space_group": "Imm2", "property": "band gap", "method": {"name": "HSE06, without phonons or spin–orbit coupling, but for the values that name the coupling", "program": "dft", "known_error": "In our tests on 150 semiconductors to which it gave 1 to 4 eV, HSE06 missed the measured gap by 0.3 eV on average, and was up to about 1 eV too narrow in ionic ones."}, "notes": ["HSE06's band edges were sought on its k-mesh, at points where the ground state's bands lie at or near their edges, and where its own levels pointed to a narrower gap. So a place that symmetry doesn't fix is usually taken from those bands, and is only rough.", "The change that spin–orbit coupling makes to the gap is from HSE06 made self-consistent with it.", "In our tests on 16 gaps under 4 eV, HSE06 with the coupling was 0.2 eV narrower than measured on average, and it can be 1 eV narrower in an ionic crystal.", "Coordinates of k are in the reciprocal axes of the conventional cell."], "structure": {"cell": {"a": 4.352, "b": 21.729, "c": 6.143}, "sites": [["Ga", "2a", 0, 0, 0], ["Al", "4d", 0, 0.1996, 0.0008], ["Al", "4d", 0, 0.4004, 0.0003], ["Sb", "2b", 0, 0.5, 0.7474], ["Sb", "4d", 0, 0.0994, 0.7504], ["Sb", "4d", 0, 0.3, 0.7509]], "relaxed_in": "r²SCAN+rVV10", "starting_structure": "a calculated one from the Materials Project"}, "values": {"band_gap_eV": 1.6, "gap_type": "indirect", "valence_top_at": "Γ", "conduction_bottom_at": "near k = (0, 0, 0.4)", "least_direct_gap_eV": 1.84, "least_direct_gap_at": "Γ", "band_gap_with_spin_orbit_eV": 1.37, "least_direct_gap_with_spin_orbit_eV": 1.62}, "measured": ["Measured on Al0.8Ga0.2Sb (alloy, F-43m): band gap 1.49 eV (300 K, cast ingot, p-type 8.6e17 to 2.8e18 cm-3, optical)."], "ground_state": {"method": "r²SCAN+rVV10", "program": "dft", "energy_above_hull_meV_per_atom": 2, "band_gap_eV": 1.27, "band_gap_with_spin_orbit_eV": 1.06, "magnetic_order": "none"}, "run_times": {"this_property": ["HSE06 single point with band energies, 2 runs (10 atoms): 20 s (15 k-points, bands at 1 k-point) and 3.0 min (64 k-points, bands at 5 k-points) on 16 vCPUs (AMD EPYC).", "HSE06+SOC single point with band energies (10 atoms, 15 k-points, bands at 1 k-point): 1.7 min on 16 vCPUs (AMD EPYC).", "Together these used 81 vCPU-minutes."]}}